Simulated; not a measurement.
{"step": "CH3C(CH2)OH* → CH3C(CH)OH* + H*", "face": "Ir(211)", "about": "Part of a network of reactions for the thermal atomic layer deposition of Ir on itself. The slab was cut from the crystal at rev-vdW-DF2's lattice (a = 3.859 Å), and is 8.5 Å thick, with its lowest 50% of atoms held. It has (111) terraces three atoms wide, between (100) steps. In rev-vdW-DF2's tests of this slab with Cl, CO and an adatom, a finer k-mesh than the energies' moved an energy of adsorption by up to 0.008 eV (0.4%), a wider cell (where the site was the same) by 0.009 eV (0.5%), and more held layers by 0.02 eV (1.2%), where the percentages are of those energies' mean size.", "method": "Plane-wave PAW DFT in our DFT code. rev-vdW-DF2 made the structures and vibrations, from starts that learned potentials proposed, and r²SCAN+rVV10, optB88-vdW and RPBE are single points on those structures. optB88-vdW is close kin to rev-vdW-DF2, so their agreement shows little, and RPBE has no dispersion, so it binds large fragments too weakly. A star marks what is adsorbed. Each fragment is alone in its cell on a clean face, where a film that grows is crowded and rough. Energies are electronic, with no zero-point energy unless they say so. The slab is Ir72, with its lowest 36 atoms held, in a cell of 1.09 nm² by 25 Å, with a dipole correction. Its k-mesh is 2×2 shifted for structures and 3×3 shifted for energies, which are extrapolated from a Gaussian smearing of 0.2 eV. Each energy had a search for lower electronic states. rev-vdW-DF2's also tested for a magnet, and the other methods have spin only where it found one. Wavenumbers are with the slab held still, so by the reduced mass the stretch of a bond to one of its atoms is too low, by up to about half where that atom is much the lighter. Reactants and products are each at their lowest found, and apart, from runs that aren't among those timed here. Free molecules and solids were relaxed in rev-vdW-DF2 too, in cells and meshes of their own, and each method has one cutoff for them and the slab. Atoms count as bonded within 1.22 times the sum of their covalent radii plus 0.1 Å, and hollows of different stacking aren't told apart.", "search": "The learned potential PET-MAD began 18 scans and 40 guesses with the bonds half made, and refined the lowest, which it also tried at 24 other places. Another learned potential climbed from 32 copies of the lowest tops. DFT tried 3 of the lowest paths, and a lower one may exist. Moves between sites and conformers are taken to be faster than the step. One calculator jumped between all these structures, which is the likely cause of any warning on its trajectory's energy.", "known_errors": ["Against 15 barriers of small molecules on Ru, Rh, Ir and NiAl, derived from measurements (three are those of functionals that match molecular beams, one of them RPBE), the mean absolute error was 0.41 eV (46% of the mean size) in rev-vdW-DF2, 0.50 (55%) in r²SCAN+rVV10, 0.35 (39%) in optB88-vdW and 0.16 (18%) in RPBE. On average rev-vdW-DF2 put the 7 from the gas 0.56 eV (77%) too low, the 5 splittings on the surface 0.29 eV (31%) too low and the 3 recombinations 0.28 eV (22%) too high. In rev-vdW-DF2, 29 differences between them of over 0.2 eV (0.87 on average) were 58% off, and 86% had the right sign. So rev-vdW-DF2 missed our pass mark (0.2 eV and 25%, with differences under 50% off and 85% right in sign). RPBE met it. Trends between faces are barely tested. No measured case had a halogen, a precursor or a large ligand, or was on Mo or a silicide.", "A random 162 steps were searched again on PET-MAD alone, about three times as hard and from another seed. In rev-vdW-DF2 its top was over 0.1 eV lower (about 14% of a typical barrier) in 24, and that much higher in 11. Only 10 of the lower ones were converged saddles that lead to the products, and those were at most 0.5 eV lower.", "As a test of the program alone, VASP made r²SCAN+rVV10 single points on the same structures for 1099 steps of smaller fragments without spin. Its barriers differed from our DFT code's by a mean 0.004 eV (0.6% of their mean size), and by at most 0.03."], "outcome": "The top is a saddle that was converged on DFT's forces, with a negative curvature along its mode. DFT relaxations from its two sides gave the structures before and after it. Those could stop at 0.05 eV/Å, so either may be a shelf and no true minimum.", "top_above_the_reactants_eV": {"rev-vdW-DF2": 0.3, "r²SCAN+rVV10": 0.3, "optB88-vdW": 0.37, "RPBE": 0.19, "range": "0.18 eV, 62% of their mean size (0.07 eV without RPBE)"}, "top_above_the_free_molecule_eV": {"rev-vdW-DF2": -1.81, "r²SCAN+rVV10": -2.17, "optB88-vdW": -1.7, "RPBE": -0.82, "range": "1.35 eV, 83% of their mean size (0.47 eV without RPBE)", "signs": "agree"}, "reaction_energy_eV": {"rev-vdW-DF2": -0.37, "r²SCAN+rVV10": -0.39, "optB88-vdW": -0.32, "RPBE": -0.5, "range": "0.18 eV, 46% of their mean size (0.07 eV without RPBE)", "signs": "agree"}, "rates": {"about": "By transition-state theory, at kT/h over the highest in free energy of the top and the two sides, with no tunnelling, diffusion or count of equivalent paths. Where two fragments meet, a constant is per site, and is to be multiplied by both coverages. The adsorbate's atoms vibrate harmonically on a rigid slab, with imaginary modes and those under 50 cm⁻¹ raised to that, which understates the entropy of what is loosely bound.", "°C": [200, 300, 400], "forward": {"rev-vdW-DF2_zero_point_change_to_the_top_eV": -0.15, "rev-vdW-DF2_prefactor_over_the_top_at_300_°C_per_s": "1.3e+13", "log10_rate_constant_per_s": {"rev-vdW-DF2": [11.5, 11.8, 12.1], "r²SCAN+rVV10": [11.4, 11.8, 12.0], "optB88-vdW": [10.7, 11.2, 11.6], "RPBE": [12.6, 12.7, 12.9], "range": [1.9, 1.5, 1.3], "range_without_RPBE": [0.8, 0.6, 0.5]}}, "backward": {"rev-vdW-DF2_zero_point_change_to_the_top_eV": -0.01, "rev-vdW-DF2_prefactor_over_the_top_at_300_°C_per_s": "4.5e+12", "log10_rate_constant_per_s": {"rev-vdW-DF2": [5.6, 6.9, 7.8], "r²SCAN+rVV10": [5.3, 6.6, 7.5], "optB88-vdW": [5.4, 6.7, 7.6], "RPBE": [5.4, 6.7, 7.6], "range": [0.3, 0.3, 0.3], "range_without_RPBE": [0.3, 0.3, 0.3]}}, "from_the_gas": {"about": "Of an ideal gas that is trapped at every collision, and then either leaves or takes this step, on 15 sites a nm².", "collisions_per_site_and_s_at_10_Pa": [11000.0, 9600.0, 8900.0], "log10_chance_per_collision": {"rev-vdW-DF2": [0.0, 0.0, 0.0], "r²SCAN+rVV10": [0.0, 0.0, 0.0], "optB88-vdW": [0.0, 0.0, 0.0], "RPBE": [0.0, 0.0, 0.0], "range": [0.0, 0.0, 0.0], "range_without_RPBE": [0.0, 0.0, 0.0]}}}, "in_rev-vdW-DF2": {"apart": {"CH3C(CH2)OH*": "C to 1 Ir (×2); O to 1 Ir", "CH3C(CH)OH*": "C to 2 Ir; C to 1 Ir", "H*": "H to 2 Ir"}, "along_the_path": {"before": {"eV_against_the_top_on_the_structures_mesh": -0.15, "parting_C1–H3_Å": 1.16, "bonded": "C to 2 Ir; H to 1 Ir; C to 1 Ir"}, "top": {"eV_against_the_top_on_the_structures_mesh": 0.0, "parting_C1–H3_Å": 1.5, "bonded": "C to 2 Ir; H to 1 Ir; C to 1 Ir"}, "after": {"eV_against_the_top_on_the_structures_mesh": -0.65, "parting_C1–H3_Å": 2.83, "bonded": "C to 2 Ir; H to 2 Ir; C to 1 Ir"}}, "at_the_top": {"bonds_to_the_slab_Å": {"C1–Ir(s)": [2.12, 2.13], "H3–Ir(s)": [1.67], "C4–Ir(s)": [2.28]}, "own_bonds_Å": {"C1–C4": 1.44, "C4–C5": 1.5, "C4–O9": 1.36}, "bader_charge_e": -0.02, "bader_charges_e": {"C1": -0.24, "C4": 0.53, "C5": 0.04, "O9": -1.08}, "work_function_eV": {"clean": 5.53, "with_it": 4.92}, "d_band_centre_of_the_bonded_atoms_when_clean_eV": -1.9, "largest_move_of_a_slab_atom_Å": 0.12, "wavenumbers_cm-1": "792i 58 100 133 185 210 252 377 430 461 521 581 635 820 880 984 1002 1070 1168 1292 1350 1380 1419 1440 1895 2933 3004 3029 3053 3341", "structure_Å": "C1 0.00 0.00 1.67; H2 -0.63 -0.70 2.22; H3 1.40 -0.55 1.75; C4 0.01 1.37 2.10; C5 -0.91 1.87 3.17; H6 -0.39 1.83 4.14; H7 -1.18 2.92 2.98; H8 -1.82 1.27 3.22; O9 1.12 2.15 1.99; H10 1.71 1.80 1.29; Ir(s) -0.97 1.02 0.08; Ir(s) 1.21 -0.76 0.10"}}, "notes": ["No barrier was sought between the gas and its adsorbed state."], "run_times": ["a search for a fragment's poses with the learned potential PET-MAD (82 atoms): 475 s on 16 vCPUs (AMD EPYC).", "a search for a step's saddles with the learned potential PET-MAD (82 atoms): 1,017 s on 16 vCPUs (Intel Xeon).", "rev-vdW-DF2 search for a saddle and its ends in our DFT code, with the learned potential PET-MAD choosing the steps (82 atoms): 2,071 s on 16 vCPUs (Intel Xeon).", "rev-vdW-DF2 relaxation of a slab in our DFT code (72 atoms): 37 s on 16 vCPUs (AMD EPYC).", "rev-vdW-DF2 single point on a slab in our DFT code, with a search for lower electronic states, 3 runs (72 to 82 atoms): 23 to 899 s each on 16 vCPUs (AMD EPYC, Intel Xeon).", "r²SCAN+rVV10 single point on a slab in our DFT code, with a search for lower electronic states, 2 runs (72 to 82 atoms): 120 to 377 s each on 16 vCPUs (AMD EPYC).", "optB88-vdW single point on a slab in our DFT code, with a search for lower electronic states, 2 runs (72 to 82 atoms): 48 to 67 s each on 16 vCPUs (AMD EPYC).", "RPBE single point on a slab in our DFT code, with a search for lower electronic states, 2 runs (72 to 82 atoms): 37 to 139 s each on 16 vCPUs (AMD EPYC, Intel Xeon).", "searches for saddles and their ends with a learned potential, and not DFT (82 atoms): 16 s on one shared H100.", "rev-vdW-DF2 force constants of an adsorbate by finite differences in our DFT code, 2 runs (82 atoms): 945 to 1,981 s each on 16 vCPUs (AMD EPYC, Intel Xeon)."]}